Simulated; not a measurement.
{"formula": "Li2YScAg2In2", "space_group": "P-4m2", "property": "plasma frequency and Fermi velocity", "method": {"name": "r²SCAN", "program": "The DFT code and BoltzTraP2 26.3.1", "known_error": "In our tests on 28 metals, its plasma frequencies missed the measured ones by 13% in the median and were mostly too high, most of all in the magnets Fe and FeSn, at 1.7 and 2.6 times the measured."}, "notes": ["BoltzTraP2 interpolated the bands from 825 irreducible k-points. The sums over the Fermi surface are at 300 K, without spin–orbit coupling. The plasma frequency is Drude's, unscreened. All electrons are taken to have one mean free path λ, which isn't calculated. Correlations that make electrons heavier are left out."], "caution": "Some of these results are doubtful; see the notes after them.", "structure": {"cell": {"a": 4.778, "c": 6.771}, "sites": [["Li", "2g", 0, 0.5, 0.2631], ["Y", "1a", 0, 0, 0], ["Sc", "1c", 0.5, 0.5, 0.5], ["Ag", "2g", 0, 0.5, 0.7382], ["In", "1b", 0.5, 0.5, 0], ["In", "1d", 0, 0, 0.5]], "relaxed_in": "r²SCAN", "starting_structure": "a calculated one from the Open Quantum Materials Database"}, "values": {"plasma_frequency_eV": 1.47, "rms_fermi_velocity_1e5_m_per_s": 3.03, "resistivity_times_mean_free_path_1e-16_ohm_m2": 71.0, "lowest_plasma_frequency_eV": 1.47, "highest_plasma_frequency_eV": 1.48, "resistivity_times_mean_free_path_along_best_axis_1e-16_ohm_m2": 70.8, "resistivity_times_mean_free_path_along_worst_axis_1e-16_ohm_m2": 71.1}, "ground_state": {"method": "r²SCAN", "program": "dft", "energy_above_hull_meV_per_atom": 6, "magnetic_order": "none"}, "notes_on_the_results": {"notes": ["The plasma frequency is 1.47 eV in the ab plane and 1.48 along c, with a root mean square of 1.47. On their own k-mesh, these sums have 0.17 states per eV and atom at the Fermi level.", "The resistivity times λ is 71.1 × 10⁻¹⁶ Ω m² in the ab plane and 70.8 along c, with a harmonic mean of 71.0.", "In this method it has few carriers, whose number rests on a slight overlap of the bands, so these figures are only rough.", "The remaining notes are on the crystal's structure and ground state.", "The ground state's bands, in r²SCAN, touch or overlap only slightly, and that functional can close a real gap."]}, "run_times": {"this_property": ["r²SCAN single point with band energies, 2 runs (8 atoms, 256 k-points): 8 s (bands at 60 k-points) and 10 s (bands at 144 k-points) on 4 vCPUs (AMD EPYC).", "r²SCAN single point with band energies, 5 runs (8 atoms, 256 k-points): from 11 s (bands at 825 k-points) to 21 s (bands at 320 k-points) on 16 vCPUs, summing to 76 s.", "BoltzTraP2, band interpolation and Boltzmann transport, 4 runs (8 atoms, 5 bands): from 3 s (320 irreducible k-points) to 6 s (825 irreducible k-points) on 4 vCPUs, summing to 19 s.", "Together these used 23 vCPU-minutes."]}}